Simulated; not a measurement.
{"material": "amorphous Fe₇₄B₂₀P₆", "nominal_atomic_percent": {"B": 20.0, "Fe": 74.0, "P": 6.0}, "how_its_cells_were_made": "The learned potential PET-OMat-S 1.0 cooled 4 melts of about 100 atoms (starting temperature 2300 to 2500 K) at 63 to 67 K/ps, with its pressure corrected to DFT's, to 45% of their starting temperature, and then to 300 K in a few ps. VASP, in r²SCAN at one k-point, with collinear spin from a ferromagnetic start, then relaxed each glass's atoms and volume at 0 K. So fast a quench leaves more disorder than a real glass has, and the composition may really crystallise or unmix.", "cell": "Number 4 of 4. One cell's values scatter about the glass's.", "atoms_in_the_cell": {"B": 20, "Fe": 74, "P": 6}, "structure": {"method": "A learned potential's quench, relaxed in r²SCAN by VASP.", "cubic_cell_side_angstrom": 10.16, "positions_angstrom": {"B": [[6.68, 8.84, 0.07], [1.48, 10.13, 4.42], [4.76, 2.94, 2.78], [7.47, 4.34, 7.89], [7.81, 7.53, 9.73], [1.61, 3.73, 4.85], [0.44, 6.32, 8.11], [7.89, 3.17, 3.63], [8.59, 9.93, 5.19], [8.49, 3.93, 9.32], [5.0, 3.85, 9.5], [0.18, 8.47, 1.83], [0.35, 5.77, 9.87], [0.43, 1.74, 8.14], [7.67, 1.14, 8.31], [1.15, 7.18, 5.06], [3.55, 3.17, 10.13], [6.82, 5.34, 1.67], [0.69, 2.12, 1.18], [4.94, 6.12, 2.99]], "Fe": [[3.45, 0.66, 0.25], [0.98, 3.36, 2.91], [3.16, 9.16, 5.38], [2.93, 2.66, 1.84], [3.44, 4.44, 3.73], [6.24, 7.82, 8.42], [7.3, 9.58, 3.49], [2.98, 4.31, 8.32], [7.56, 3.47, 1.18], [0.45, 4.12, 8.54], [7.83, 1.63, 5.06], [5.93, 7.1, 1.0], [7.07, 9.77, 6.9], [1.72, 5.39, 6.29], [2.51, 1.83, 4.4], [9.01, 8.05, 7.58], [4.36, 8.46, 9.91], [4.53, 9.73, 7.52], [7.54, 0.81, 0.92], [0.79, 6.46, 1.63], [1.18, 5.57, 3.81], [5.6, 0.11, 4.97], [0.96, 2.87, 6.6], [3.32, 6.74, 1.77], [9.15, 2.01, 2.45], [7.06, 6.98, 3.01], [10.05, 0.12, 0.83], [5.2, 2.72, 4.8], [4.38, 5.99, 9.53], [5.72, 9.64, 1.7], [2.15, 6.73, 9.32], [3.21, 3.2, 6.21], [9.56, 7.38, 3.57], [2.2, 4.72, 0.65], [3.25, 6.79, 4.65], [1.86, 8.73, 0.58], [8.73, 5.87, 8.65], [7.66, 8.02, 5.39], [5.28, 2.15, 0.83], [1.65, 0.62, 2.4], [8.25, 8.52, 1.48], [3.91, 7.14, 7.43], [4.9, 8.2, 3.57], [0.24, 9.0, 5.54], [4.77, 4.57, 1.39], [4.25, 2.1, 8.43], [8.75, 2.82, 7.34], [8.6, 6.12, 0.94], [6.21, 4.37, 3.36], [1.49, 7.75, 7.08], [6.53, 1.77, 2.97], [7.29, 3.94, 5.73], [4.25, 0.87, 3.06], [9.67, 6.27, 6.14], [9.31, 0.56, 7.02], [1.73, 2.28, 9.61], [7.03, 6.15, 6.97], [8.89, 4.86, 2.9], [6.79, 2.76, 9.14], [9.64, 9.88, 3.27], [9.95, 4.01, 0.8], [6.66, 5.27, 9.67], [5.65, 6.08, 4.98], [0.13, 1.49, 4.8], [9.26, 1.96, 9.67], [9.98, 7.81, 9.84], [6.2, 1.89, 6.93], [8.33, 9.61, 9.2], [1.85, 0.59, 6.79], [1.76, 8.31, 3.33], [0.64, 9.88, 8.74], [5.91, 0.34, 9.24], [5.44, 4.29, 7.5], [9.61, 3.85, 4.97]], "P": [[3.97, 5.21, 6.14], [7.94, 5.86, 4.73], [3.5, 9.14, 1.97], [4.04, 1.21, 6.14], [2.67, 9.0, 8.53], [5.43, 8.16, 5.99]]}}, "density": {"method": "The volume that VASP's r²SCAN gave after the learned potential's quench.", "known_error": "Against 31 measured amorphous metals it was 3% high on average, and its root-mean-square error in a change was 9%.", "g_per_cm3": 7.18}}